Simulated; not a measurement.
{"formula": "C6H8Cu2Mo3N6O10", "space_group": "P-1", "property": "relaxed structure and formation energy", "method": {"name": "r²SCAN+rVV10", "program": "dft", "known_error": "On molecular and organic crystals with hydrogen in our tests, none with a Hubbard U, it put 14 formation energies 0.1 eV per atom below their measured enthalpies, and made volumes 5% too small, on average. Its competing phases and elements may have used any of our builds. Put on one zero, their energies agreed within 0.13 meV per atom in nine of ten, but about one magnetic run in fifty ended in another state."}, "notes": ["The hull is built from a list of measured and predicted phases of these elements, in the same method. Most of those were relaxed by a learned potential and then loosely by DFT, which in a few left the potential's cell as it was.", "In our tests the cohesive energies of 22 transition metals missed by 0.4 eV per atom on average, and a compound carries its elements' errors in proportion.", "The formation energy leaves out zero-point energy, which matters with so much hydrogen.", "An organic compound can lie far above the hull and still keep, since its bonds change only over high barriers.", "The groups are judged by their atoms' distances, and leave out bonds to metals.", "A label such as Cu1 counts that element's sites, in the structure's order.", "Our list of phases has no other structure of this formula, so none was compared.", "r²SCAN binds monovalent Cu in oxides too weakly against divalent Cu and the metal, by about 0.1 eV for each Cu atom in our test against measurement. So it makes Cu₂O unstable against CuO and Cu, though the real one is stable.", "r²SCAN+rVV10 puts Cu's and Ag's filled d levels too high, so such a compound's gap is typically 0.6 to 1.1 eV too narrow, and can close."], "structure": {"cell": {"a": 8.185, "b": 10.329, "c": 10.433, "alpha": 114.14, "beta": 103.36, "gamma": 91.77}, "sites": [["Cu", "2i", 0.087, 0.3855, 0.465], ["Cu", "2i", 0.3282, 0.6096, 0.0967], ["Mo", "2i", 0.0953, 0.9262, 0.5962], ["Mo", "2i", 0.1829, 0.9336, 0.2466], ["Mo", "2i", 0.4302, 0.1637, 0.5568], ["C", "2i", 0.1654, 0.2814, 0.182], ["C", "2i", 0.1886, 0.5087, 0.2802], ["C", "2i", 0.2181, 0.4804, 0.7794], ["C", "2i", 0.3116, 0.2531, 0.9876], ["C", "2i", 0.3414, 0.6144, 0.7106], ["C", "2i", 0.4802, 0.21, 0.043], ["O", "2i", 0.0272, 0.9971, 0.7792], ["O", "2i", 0.0378, 0.8986, 0.4012], ["O", "2i", 0.1052, 0.7481, 0.5711], ["O", "2i", 0.1471, 0.7491, 0.1463], ["O", "2i", 0.21, 0.1497, 0.4567], ["O", "2i", 0.2764, 0.9952, 0.1475], ["O", "2i", 0.3002, 0.0111, 0.6579], ["O", "2i", 0.3818, 0.9478, 0.396], ["O", "2i", 0.4643, 0.747, 0.5126], ["O", "2i", 0.4643, 0.2825, 0.7404], ["N", "2i", 0.1345, 0.3908, 0.2936], ["N", "2i", 0.228, 0.4975, 0.6598], ["N", "2i", 0.2372, 0.3313, 0.1059], ["N", "2i", 0.2519, 0.477, 0.1671], ["N", "2i", 0.3176, 0.5808, 0.9012], ["N", "2i", 0.3952, 0.6663, 0.8553], ["H", "2i", 0.1406, 0.1691, 0.1558], ["H", "2i", 0.1377, 0.3938, 0.7765], ["H", "2i", 0.1832, 0.6171, 0.3542], ["H", "2i", 0.2237, 0.1569, 0.9104], ["H", "2i", 0.3283, 0.3214, 0.9338], ["H", "2i", 0.3824, 0.6635, 0.6473], ["H", "2i", 0.4642, 0.1446, 0.1003], ["H", "2i", 0.4697, 0.8512, 0.0491]], "relaxed_in": "r²SCAN+rVV10", "before_relaxation": {"source": "a measured one from the Crystallography Open Database", "space_group": "P-1", "cell": {"a": 8.205, "b": 10.446, "c": 10.63, "alpha": 114.14, "beta": 102.65, "gamma": 92.7}, "sites": [["Cu", "2i", 0.1077, 0.388, 0.4686], ["Cu", "2i", 0.3371, 0.6005, 0.0929], ["Mo", "2i", 0.0887, 0.9226, 0.5918], ["Mo", "2i", 0.1831, 0.9318, 0.2514], ["Mo", "2i", 0.4322, 0.1619, 0.5562], ["C", "2i", 0.167, 0.2762, 0.1821], ["C", "2i", 0.1958, 0.5014, 0.2748], ["C", "2i", 0.2232, 0.4848, 0.7799], ["C", "2i", 0.3122, 0.2442, 0.9863], ["C", "2i", 0.3413, 0.6237, 0.7194], ["C", "2i", 0.4802, 0.2038, 0.0388], ["O", "2i", 0.0211, 0.9935, 0.7725], ["O", "2i", 0.0399, 0.9008, 0.4021], ["O", "2i", 0.1005, 0.7479, 0.5661], ["O", "2i", 0.1388, 0.7508, 0.1489], ["O", "2i", 0.213, 0.1508, 0.4624], ["O", "2i", 0.2811, 0.994, 0.1563], ["O", "2i", 0.2938, 0.0079, 0.6555], ["O", "2i", 0.3822, 0.9485, 0.3976], ["O", "2i", 0.4607, 0.7499, 0.5117], ["O", "2i", 0.4636, 0.2789, 0.7347], ["N", "2i", 0.1416, 0.3861, 0.2911], ["N", "2i", 0.2309, 0.5048, 0.6654], ["N", "2i", 0.2392, 0.3236, 0.1054], ["N", "2i", 0.2567, 0.4681, 0.1636], ["N", "2i", 0.3218, 0.5829, 0.9023], ["N", "2i", 0.3962, 0.6719, 0.8589], ["H", "2i", 0.139, 0.1814, 0.1621], ["H", "2i", 0.1546, 0.4084, 0.7748], ["H", "2i", 0.1903, 0.5942, 0.336], ["H", "2i", 0.2341, 0.1588, 0.9189], ["H", "2i", 0.3284, 0.3019, 0.9368], ["H", "2i", 0.3749, 0.6667, 0.6659], ["H", "2i", 0.4626, 0.1418, 0.0836], ["H", "2i", 0.4755, 0.8483, 0.0421]]}}, "values": {"formation_energy_eV_per_atom": -0.777, "energy_above_hull_meV_per_atom": 174, "cohesive_energy_eV_per_atom": 5.02, "band_gap_eV": 1.59, "gap_is_direct": true, "least_direct_gap_eV": 1.59, "density_g_per_cm3": 3.17, "volume_Å3_per_atom": 11.08, "magnetic_order": "none", "covalent_groups_of_non_metals_per_formula_unit": {"C6H8N6": 1}, "dimensions_of_bonding": 3, "is_polar": false, "nearest_neighbours_Å": {"C–H": 1.08, "C–N": 1.32, "Mo–O": 1.7, "Cu–N": 1.92, "Cu–O": 1.92}, "neighbours": {"Cu1": "2 O at 1.92 and 2.64 Å, 2 N at 1.93 and 1.94 Å and 1 Cu at 2.73 Å [CuON₂ trigonal plane]", "Cu2": "2 N at 1.92 and 1.95 Å and 2 O at 2.00 and 2.10 Å [CuN₂O₂, with angles of 97 to 130°]", "Mo1": "6 O (5 at 1.72 to 2.13 and 1 at 2.46 Å) [MoO₆ octahedron, uneven bonds, angles 70 to 107°]", "Mo2": "6 O (4 at 1.71 to 1.93 and 2 at 2.34 to 2.36 Å) [MoO₆ octahedron, uneven bonds, angles 70 to 108°]", "Mo3": "5 O at 1.70 to 2.13 Å [distorted MoO₅ square pyramid; 1 more O at 2.55 Å]", "C1, C2, C3 and C5": "1 H at 1.08 Å and 2 N at 1.32 to 1.35 Å (N–C–N 109 to 113°)", "C4 and C6": "2 H at 1.09 Å (109° apart), 1 N at 1.45 Å and 1 C at 1.52 Å (N–C–C 111 to 112°)", "O1": "2 Mo at 1.89 and 1.97 Å (110° apart)", "O2": "3 Mo (1 at 1.87, 1 at 2.13 and 1 at 2.34 Å)", "O3, O4 and O10": "1 Mo at 1.73 to 1.76 Å and 1 Cu at 1.92 to 2.10 Å (Mo–O–Cu 124 to 134°)", "O5": "3 Mo (1 at 1.83, 1 at 2.36 and 1 at 2.46 Å) and 1 Cu at 2.64 Å", "O6, O7 and O9": "1 Mo at 1.70 to 1.72 Å", "O8": "3 Mo (1 at 1.93, 1 at 2.04 and 1 at 2.13 Å)", "N1 and N2": "2 C at 1.33 to 1.35 Å (105° apart) and 1 Cu at 1.93 to 1.94 Å", "N3 and N6": "2 C at 1.33 to 1.45 Å and 1 N at 1.36 to 1.37 Å", "N4 and N5": "1 C at 1.32 Å, 1 N at 1.36 to 1.37 Å (C–N–N 104°) and 1 Cu at 1.92 to 1.95 Å", "H1, H2, H3, H4, H5, H6, H7 and H8": "1 C at 1.08 to 1.09 Å"}, "shortest_distances_of_other_pairs_Å": {"Cu–C": 2.91, "Mo–Mo": 3.16, "Cu–Mo": 3.25}, "lowest_mixture_of_other_formulas": [{"formula": "NH4HCO3", "space_group": "Pccn", "share_of_atoms": 0.286, "formation_energy_eV_per_atom": -0.965, "structure_is_from": "the Materials Project"}, {"formula": "MoO2", "space_group": "P2_1/c", "share_of_atoms": 0.257, "formation_energy_eV_per_atom": -2.156, "structure_is_from": "the Materials Project"}, {"formula": "NH4CH2O2N", "space_group": "Ibam", "share_of_atoms": 0.157, "formation_energy_eV_per_atom": -0.731, "structure_is_from": "the Materials Project"}, {"formula": "C", "share_of_atoms": 0.129}, {"formula": "N2", "space_group": "P4_2/mnm", "share_of_atoms": 0.114, "formation_energy_eV_per_atom": -0.047, "structure_is_from": "the Materials Project"}, {"formula": "Cu", "share_of_atoms": 0.057}], "energy_above_that_mixture_meV_per_atom": 174}, "measured": ["Measured at an unlisted temperature: a = 8.205 Å, b = 10.446 Å, c = 10.630 Å, α = 114.14°, β = 102.65° and γ = 92.70° (Zhang et al., Dalton Transactions, 2010; COD 7025602). The relaxed volume is 3.3% smaller. In the measured cell, the relaxed fractional coordinates put every atom but H within 0.17 Å of its measured place, and every H within 0.26 Å. A measured place of H is often rough, above all where it was found with X-rays, which hardly see H and put it too near the atom that it is bonded to. One Cu atom's 2 nearest O in the measured crystal lie at a mean of 2.19 Å, and in the relaxed one the same atoms lie at a mean of 2.05 Å. Either the calculation or the measurement may be at fault, since published coordinates are often much less sure than the cell.", "Measured: volume 11.45 Å³/atom (293 K, diffraction)."], "notes_on_the_results": {"notes": ["DFT reaches this structure both by itself and after a learned potential has taken the relaxation's first steps. No distortion of lower symmetry was looked for, except any that an order of spins or orbitals brings, so the crystal may be unstable against one.", "Through its 2 O and 2 N, Cu1 shares an edge with 1 Mo, and corners with 2 Mo. Through its 2 O and 2 N, Cu2 shares corners with 2 Mo. Through its 6 O, Mo1 shares a face with 1 Mo, edges with 1 Cu and 1 Mo, and corners with 2 Mo (Mo–O–Mo 135 to 151°). Through its 6 O, Mo2 shares a face with 1 Mo, an edge with 1 Mo, and corners with 2 Cu and 2 Mo (Mo–O–Mo 135 to 142°). Through its 5 O, Mo3 shares edges with 2 Mo, and corners with 2 Cu and 2 Mo (Mo–O–Mo 142 to 151°). That count leaves out C.", "The formation energy is relative to fcc Cu, bcc Mo, graphite, O₂ molecules, N₂ molecules and H₂ molecules.", "The relaxed crystal is itself among the listed phases, and the Materials Project or the COD lists a sample in its space group.", "No moments survive from a start with parallel spins.", "The band gap is direct, at the zone-boundary point k = (0, 0.5, −0.5). The conduction bands are as low at the zone-boundary point k = (0.5, 0, 0), to within 0.01 eV. Here k is in the reciprocal axes of the conventional cell."]}, "run_times": {"relaxation_and_ground_state": ["The learned potential PET-MAD, first guess at the structure, which DFT may not use (70 atoms): 51 s on 4 vCPUs (AMD EPYC).", "r²SCAN+rVV10 single point, 3 runs (70 atoms): from 22 s (12 k-points, spin-polarised) to 35 s (60 k-points) on 16 vCPUs (AMD EPYC), summing to 80 s.", "r²SCAN+rVV10 relaxation, 2 runs (70 atoms): 36 s (8 k-points, 10 steps) and 45 s (12 k-points, 11 steps) on 16 vCPUs (AMD EPYC).", "r²SCAN+rVV10 single point with band energies, 2 runs (70 atoms, 18 k-points): 24 s (bands at 23 k-points) and 42 s (bands at 69 k-points) on 16 vCPUs (AMD EPYC).", "Together these used 64 vCPU-minutes."]}}